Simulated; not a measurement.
{"formula": "Ca5(PO4)3F", "space_group": "P6_3/m", "property": "the elastic constants, and the bulk, shear and Young's moduli", "method": {"name": "small strains, starting from the crystal as relaxed in PBE", "program": "our DFT code", "run_in": "PBE", "as_run": ["Our DFT code strained the relaxed crystal, in PBE."], "in_general": "The cell is strained slightly along each independent direction, its atoms are relaxed, and the elastic constants are read from the stresses, in the ground state's own method and magnetic order. The moduli are Hill's means for a dense polycrystal at 0 K. They say how a perfect crystal gives at first, and nothing of when it yields or breaks. Our DFT code, VASP or ABINIT gives the forces and stresses, and our own scripts fit the constants to them. Outside our DFT code they also relax the atoms, and they correct VASP's stress for its cutoff."}, "notes": ["Our DFT code strained the relaxed crystal, in PBE."], "values": {"bulk_modulus_in_GPa": 80, "shear_modulus_in_GPa": 38, "Young's_modulus_in_GPa": 98}, "structure": {"cell": {"a": 9.503, "c": 6.913}, "sites": [["Ca", "4f", "1/3", "2/3", 0.0011], ["Ca", "6h", 0.0004, 0.2453, 0.25], ["P", "6h", 0.3984, 0.3694, 0.25], ["O", "6h", 0.1574, 0.6708, 0.25], ["O", "6h", 0.5345, 0.1229, 0.25], ["O", "12i", 0.0837, 0.3406, 0.5693], ["F", "2a", 0, 0, 0.25]], "relaxed_in": "PBE", "starting_structure": "a measured one from the Crystallography Open Database"}, "notes_on_the_results": {"notes": ["Elastic constants in GPa (atoms relaxed under strains of about 1%, x along a and y in the plane of a and b): C₁₁ = 126, C₁₂ = 36.6, C₁₃ = 62.4, C₃₃ = 165, C₄₄ = 30.9.", "A polycrystal, by Hill's mean: bulk modulus 80.4 GPa, shear modulus 37.7 GPa, Young's modulus 97.8 GPa, Poisson's ratio 0.30."]}, "run_times": {"this_calculation": ["Our DFT code, PBE relaxation in a fixed cell for the elastic constants, 5 runs (42 atoms, 45 k-points): from 8 s (2 steps) to 35 s (6 steps) on 16 vCPUs (AMD EPYC), summing to 1.8 min."]}}